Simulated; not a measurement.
{"formula": "Ca2MgCrN4", "space_group": "Pmn2_1", "property": "refractive index and optical absorption", "method": {"name": "r²SCAN by independent particles, moved to HSE06's gap, without excitons, local fields, phonons or spin–orbit coupling", "program": "dft", "known_error": "In our tests on 54 crystals with direct gaps over 1.2 eV, it missed the refractive index measured below the gap by 3% on average, while Abbe numbers were about a quarter too high, and absorption near the edge was often only half the measured."}, "notes": ["The onsets share the error of HSE06's gap. In our tests on eight compounds of Cr, Fe, Co or Ni without moments, HSE06's gap was always wider than the measured one, by 0.5 to 2.3 eV, about as much as it lay above plain r²SCAN's.", "Coordinates of k are in the reciprocal axes of the conventional cell.", "The remaining notes are on the crystal's structure and ground state.", "The gap in r²SCAN is typically 20 to 30% too narrow, by our tests."], "values": {"refractive_index_at_long_wavelengths": 2.41, "electronic_permittivity": 5.81, "refractive_index_at_589_nm": 2.62, "refractive_index_at_589_nm_by_polarisation": {"along a": 2.69, "along b": 2.6, "along c": 2.56}, "birefringence_at_long_wavelengths": 0.072, "birefringence_at_589_nm": 0.136, "abbe_number": null, "onset_of_direct_absorption_at_1_per_μm_eV": 2.81, "onset_above_band_gap_eV": 0.17, "onset_of_direct_absorption_at_10_per_μm_eV": 3.01, "direct_absorption_at_589_nm_per_μm": 0, "efficiency_of_an_ideal_solar_cell_0.5_μm_thick_by_direct_absorption_percent": 7.0}, "structure": {"cell": {"a": 6.875, "b": 6.209, "c": 5.384}, "sites": [["Ca", "4b", 0.2487, 0.1888, 0], ["Mg", "2a", 0, 0.3427, 0.4864], ["Cr", "2a", 0, 0.6689, 0.9769], ["N", "2a", 0, 0.4212, 0.1163], ["N", "2a", 0, 0.6287, 0.6652], ["N", "4b", 0.2193, 0.8111, 0.0455]], "relaxed_in": "r²SCAN", "starting_structure": "a calculated one from the Alexandria database"}, "ground_state": {"method": "r²SCAN", "program": "dft", "energy_above_hull_meV_per_atom": 106, "magnetic_order": "none"}, "notes_on_the_results": {"notes": ["Every transition is moved up by 0.82 eV, which makes the least direct gap 2.67 eV, as in HSE06. The band gap in HSE06 is 2.64 eV, and without phonons nothing is absorbed between the two.", "The transition across r²SCAN's least direct gap, at the zone-boundary point k = (0, 0.5, 0), is forbidden or nearly so: its Kane energy 2|p|²/m is under 0.01 eV. The first transition at that point whose mean Kane energy is 1 eV or more lies 2.91 eV higher.", "Some polarisation reaches 1 per μm at 2.75 eV, and at 2.95 eV all of them do, a spread of 0.20 eV. By axis, it is first reached at 2.75 eV along a, 2.95 eV along b and 2.94 eV along c.", "Up to 10 eV, the mean ε₂, smoothed by 0.1 eV, has peaks of 7.3 at 3.5 eV, 6.5 at 5.4 eV and 7.6 at 6.4 eV.", "The mean index rises by 0.2324 from 656 to 486 nm, for an Abbe number of 7.0, which doesn't count, since the crystal absorbs at or near those wavelengths.", "Sunlight (AM1.5G) offers 4.7 mA/cm² above the band gap of 2.64 eV, of which a film 500 nm thick on a mirror, with no reflection at its front, absorbs 3.3. With only the radiative loss of a perfect absorber with that gap, a film's efficiency would be 7.0%."]}, "run_times": {"this_property": ["HSE06 single point with band energies (16 atoms, 54 k-points, bands at 7 k-points): 30 s on 16 vCPUs (AMD EPYC).", "r²SCAN single point with independent-particle optics (16 atoms, 72 k-points, 36-point k-mesh for the optics, 144 bands, k·p interpolation between the k-points): 64 s on 4 vCPUs (AMD EPYC).", "r²SCAN single point with independent-particle optics (16 atoms, 72 k-points, 1 k-point for the optics, 54 empty bands): 28 s on 4 vCPUs (AMD EPYC).", "Together these used 14 vCPU-minutes."]}}